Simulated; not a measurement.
{"formula": "Cs2FeSe2", "space_group": "Ibam", "property": "relaxed structure and formation energy", "method": {"name": "r²SCAN+rVV10", "program": "dft"}, "notes": ["A learned potential took the relaxation's first steps, and DFT finished it. No distortion of lower symmetry was looked for, except any that an order of spins or orbitals brings, so the crystal may be unstable against one.", "The hull is built from a list of measured and predicted phases of these elements, in the same method. Most of those were relaxed by a learned potential and then loosely by DFT, which in a few left the potential's cell as it was.", "In our tests the cohesive energies of 22 transition metals missed by 0.4 eV per atom on average, and a compound carries its elements' errors in proportion.", "The formation energy is relative to bcc Cs, ferromagnetic bcc Fe and trigonal Se.", "Our list of phases has no other structure of this formula, so none was compared.", "Without a U, the gap in r²SCAN+rVV10 of a compound with moments on an open d shell can be several times too narrow.", "r²SCAN+rVV10 can choose the wrong magnetic order, or give one to a crystal that really has none.", "r²SCAN puts the magnetic metals Cr, Fe and Co too low in energy beside many of their compounds, so this crystal's energy above the hull may be too high."], "caution": "Some of these results are doubtful; see the notes after them.", "values": {"formation_energy_eV_per_atom": -1.065, "energy_above_hull_meV_per_atom": 25, "cohesive_energy_eV_per_atom": 3.44, "band_gap_eV": 1.08, "gap_is_direct": false, "least_direct_gap_eV": 1.1, "density_g_per_cm3": 4.62, "volume_Å3_per_atom": 34.46, "magnetic_order": "ferromagnetic", "kind_of_order_is_decided_in_this_method": false, "net_moment_μB_per_formula_unit": 4.0, "dimensions_of_bonding": 3, "is_polar": false, "nearest_neighbours_Å": {"Fe–Se": 2.48, "Cs–Se": 3.52}, "neighbours": {"Cs": "6 Se at 3.52 to 3.92 Å and 2 Fe at 3.68 Å", "Fe": "4 Se at 2.48 Å [FeSe₄ tetrahedron, angles 99 to 116°]", "Se": "2 Fe at 2.48 Å (81° apart) and 6 Cs at 3.52 to 3.92 Å"}, "shortest_distances_of_other_pairs_Å": {"Fe–Fe": 3.21}, "lowest_mixture_of_other_formulas": [{"formula": "Cs3FeSe3", "space_group": "Cmce", "share_of_atoms": 0.933, "formation_energy_eV_per_atom": -1.169, "structure_is_from": "the Materials Project"}, {"formula": "Fe", "share_of_atoms": 0.067}], "energy_above_that_mixture_meV_per_atom": 25}, "structure": {"cell": {"a": 7.502, "b": 14.298, "c": 6.425}, "sites": [["Cs", "8j", 0.1631, 0.3507, 0], ["Fe", "4a", 0, 0, 0.25], ["Se", "8j", 0.1752, 0.0947, 0]], "relaxed_in": "r²SCAN+rVV10", "before_relaxation": {"source": "a calculated one from the Alexandria database", "space_group": "Ibam", "cell": {"a": 7.695, "b": 14.546, "c": 6.514}, "sites": [["Cs", "8j", 0.1706, 0.3532, 0], ["Fe", "4a", 0, 0, 0.25], ["Se", "8j", 0.171, 0.0935, 0]]}}, "notes_on_the_results": {"notes": ["Another state ties with parallel spins, which are shown by convention.", "Through its 4 Se, Fe shares edges with 2 Fe. That count leaves out Cs.", "The relaxed crystal is itself among the listed phases, one built by analogy with a form of Cs₂MnSe₂.", "The magnetic order is undecided, since the lowest states are too close to rank with confidence.", "The gap depends on the order: in r²SCAN+rVV10 and on the same k-points, another state, with opposed spins and no net moment, has a gap that is 0.07 eV wider.", "The band gap is indirect, from Γ to the zone-boundary point k = (0, 1, 0). Both edges of the gap belong to the minority spin. The least direct gap within one spin lies at the zone-boundary point k = (0, 1, 0). Here k is in the reciprocal axes of the conventional cell."], "on_the_method": {"known_error": "On compounds with a large volume per atom in our tests, it missed measured formation enthalpies by 0.06 eV per atom and volumes by 1.7% on average. Its competing phases and elements may have used any of our builds. Put on one zero, their energies agreed within 0.13 meV per atom in nine of ten, but about one magnetic run in fifty ended in another state."}}, "run_times": {"relaxation_and_ground_state": ["The learned potential PET-OMat, first guess at the structure, which DFT may not use (10 atoms): 10 s on 4 vCPUs (AMD EPYC).", "r²SCAN+rVV10 single point, 8 runs: from 13 s (10 atoms, 32 k-points, light settings) to 37 s (20 atoms, 16 k-points, spin-polarised, light settings) on 4 vCPUs (Intel Xeon), summing to 3.5 min.", "r²SCAN+rVV10 single point, 7 runs (spin-polarised): from 12 s (20 atoms, 24 k-points, light settings) to 20 s (40 atoms, 12 k-points, light settings) on 16 vCPUs (Intel Xeon), summing to 1.9 min.", "r²SCAN+rVV10 relaxation (10 atoms, 32 k-points, spin-polarised, 6 steps): 14 s on 16 vCPUs (Intel Xeon).", "r²SCAN+rVV10 single point with band energies, 3 runs (10 atoms, 120 k-points, spin-polarised): from 11 s (bands at 7 k-points) to 16 s (bands at 24 k-points) on 16 vCPUs (Intel Xeon), summing to 43 s.", "Together these used 60 vCPU-minutes."]}}